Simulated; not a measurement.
{"formula": "HgIn", "space_group": "R-3m", "property": "Bader charges", "method": {"name": "r²SCAN, with Bader's analysis of the density", "program": "our DFT code", "known_error": "In our tests on over 100 crystals, our DFT code's and VASP's mean charges of an element differed by 0.01 e in the median, and by about 0.3 e at most, in perchlorates, where our DFT code's match a calculation with all the electrons."}, "notes": ["A Bader charge is not an oxidation state: in a salt it's usually smaller, and in an alloy it also counts how the atoms share the space.", "Our own script averages the atoms' charges, and gives any maximum of the density on a bond between two like atoms of a non-metal or metalloid to those atoms.", "Electrons between the atoms, as in an electride, count as an atom's unless the density has a maximum there.", "The values leave out spin–orbit coupling."], "caution": "The crystal's structure or ground state is in some doubt; see the notes after the results.", "values": {"mean_charges_e": {"Hg": -0.42, "In": 0.42}, "mean_basin_volumes_Å3": {"Hg": 27.9, "In": 23.6}}, "structure": {"cell": {"a": 3.714, "c": 12.943}, "sites": [["Hg", "3a", 0, 0, 0], ["In", "3b", 0, 0, 0.5]], "relaxed_in": "r²SCAN", "starting_structure": "a measured one from the Crystallography Open Database"}, "ground_state": {"method": "r²SCAN", "program": "our DFT code", "energy_above_hull_meV_per_atom": 0, "magnetic_order": "none"}, "notes_on_the_results": {"notes": ["The remaining notes are on the crystal's structure and ground state.", "Its volume ends 6% larger than in the measured structure from which it began, which is beyond the usual error."]}, "run_times": {"this_property": ["Our DFT code, r²SCAN single point with Bader charges (2 atoms, 5,324 k-points): 12 s on 4 vCPUs (AMD EPYC)."]}}